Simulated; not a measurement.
{"formula": "RaNiF4", "space_group": "Cmc2_1", "property": "orbital make-up of the electronic states", "method": {"name": "r²SCAN+U (U = 2.4 eV on Ni), with Löwdin's projections of the states", "program": "our DFT code", "known_error": "In our tests on eleven compounds of Cr to Ni, VASP's U, which acts on other orbitals than our DFT code's, gave the d states 1 to 9 points more of the valence edge, in one made the lowest empty state another band's, and moved the d states' centre up by up to 0.4 eV and the anion's p down by up to 0.6 in the five where those were compared, while another choice of orbitals often changes a share by 10 to 60% of itself."}, "notes": ["Our DFT code projects the states on free atoms' orbitals, made orthogonal by Löwdin's method, and our own script averages over energy, so counts and shares are approximate.", "A shell's centre is the mean energy of the middle 80% of its filled states, over all its element's atoms, and its marks are the means around their 10% and 90% points. Its count includes its share of the bonds, so a formally empty shell has one too.", "What a shell has below the lowest energy that is counted, as in the 2s bands of N, O and F, is left out, so its count can be short.", "Energies are from the valence-band top, and states are counted down to −12 eV. A shell may have gaps between its marks, so its centre is a mean and needn't be a level. Weight in a distant band can pull a mark far out, and the centre too.", "The U lowers the filled states of the shell that it acts on and raises the empty ones, so these figures depend on its size.", "The shares of the highest filled and the lowest empty state are means over any states that are degenerate with them. Those within 0.3 eV can differ, since a flatter band nearby can outweigh that state.", "The rest of the states lies in shells that aren't named, such as most elements' outer s, or in no orbital, as between the atoms. Most metals' empty p shells aren't projected on, so their neighbours' counts and shares take in part of that weight.", "The empty d shell of Ra is projected on for the shares, and not for the counts.", "The d shell of Ra is wide enough to take in part of the neighbours' states, so its weight in the filled states can be too high.", "The values leave out spin–orbit coupling.", "The remaining notes are on the crystal's structure and ground state.", "Nearly all the compounds of Ra from which the hull is built are copies of like elements' compounds, so a missing competing phase is likelier than usual.", "In our tests on five chlorides and bromides, the gap in r²SCAN with a U was up to 1.5 eV too narrow. We have tested no fluoride, whose gap may be several eV too narrow.", "r²SCAN+U can choose the wrong magnetic order, or give one to a crystal that really has none."], "caution": "The crystal's structure or ground state is in some doubt; see the notes after the results.", "structure": {"cell": {"a": 4.239, "b": 14.395, "c": 5.881}, "sites": [["Ra", "4a", 0, 0.1381, 0], ["Ni", "4a", 0, 0.4077, 0.012], ["F", "4a", 0, 0.0827, 0.5117], ["F", "4a", 0, 0.3077, 0.2362], ["F", "4a", 0, 0.3179, 0.7648], ["F", "4a", 0, 0.491, 0.2838]], "relaxed_in": "r²SCAN+U (U = 2.4 eV on Ni)", "starting_structure": "a guess, made by putting other elements into another crystal's structure, with its cell estimated from like compounds, by learned potentials and a fit to DFT's volumes"}, "values": {"filled_shells": {"Ni 3d": {"electrons_per_atom": 8.1, "centre_eV": -1.58, "lower_mark_eV": -4.4, "upper_mark_eV": -0.2}, "F 2p": {"electrons_per_atom": 5.8, "centre_eV": -2.46, "lower_mark_eV": -4.4, "upper_mark_eV": -0.9}}, "shares_within_0.3_eV_of_the_valence_band_top_percent": {"Ni 3d": 66, "F 2p": 32, "Ra 6d": 1, "the rest": 1}, "shares_within_0.3_eV_of_the_conduction_band_bottom_percent": {"Ni 3d": 88, "F 2p": 7, "Ra 6d": 1, "the rest": 4}, "shares_of_the_highest_filled_state_percent": {"Ni 3d": 59, "F 2p": 39, "the rest": 1}, "shares_of_the_lowest_empty_state_percent": {"Ni 3d": 88, "F 2p": 6, "Ra 6d": 2, "the rest": 5}}, "ground_state": {"method": "r²SCAN+U", "program": "our DFT code", "energy_above_hull_meV_per_atom": 4, "magnetic_order": "antiferromagnetic"}, "notes_on_the_results": {"notes": ["The remaining notes are on the crystal's structure and ground state.", "The crystal's relaxation moved far from the starting structure."]}, "run_times": {"this_property": ["Our DFT code, r²SCAN+U single point with density of states, 2 runs (24 atoms, 60 k-points, 560-point k-mesh for the density of states, spin-polarised): 2.3 to 2.4 min each on 16 vCPUs (AMD EPYC).", "Of these, the runs added for the analysis of the shells (methods run: r²SCAN+U) used 37 vCPU-minutes.", "Of these, the runs added for the analysis of the band edges (methods run: r²SCAN+U) used 38 vCPU-minutes.", "A calculation may also rest on runs that weren't added for it."]}}